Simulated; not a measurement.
{"formula": "MgCoSnO4", "space_group": "Imma", "property": "orbital make-up of the electronic states", "method": {"name": "r²SCAN+U (U = 2.3 eV on Co), with Löwdin's projections of the states", "program": "our DFT code", "known_error": "In our tests on eleven compounds of Cr to Ni, VASP's U, which acts on other orbitals than our DFT code's, gave the d states 1 to 9 points more of the valence edge, in one made the lowest empty state another band's, and moved the d states' centre up by up to 0.4 eV and the anion's p down by up to 0.6 in the five where those were compared, while another choice of orbitals often changes a share by 10 to 60% of itself."}, "notes": ["Our DFT code projects the states on free atoms' orbitals, made orthogonal by Löwdin's method, and our own script averages over energy, so counts and shares are approximate.", "A shell's centre is the mean energy of the middle 80% of its filled states, over all its element's atoms, and its marks are the means around their 10% and 90% points. Its count includes its share of the bonds, so a formally empty shell has one too.", "What a shell has below the lowest energy that is counted, as in the 2s bands of N, O and F, is left out, so its count can be short.", "Energies are from the valence-band top, and states are counted down to −12 eV, or −17 for Sn 5s. A shell may have gaps between its marks, so its centre is a mean and needn't be a level. Weight in a distant band can pull a mark far out, and the centre too.", "The U lowers the filled states of the shell that it acts on and raises the empty ones, so these figures depend on its size.", "The shares of the highest filled and the lowest empty state are means over any states that are degenerate with them. Those within 0.3 eV can differ, since a flatter band nearby can outweigh that state.", "These states are calculated without spin–orbit coupling, which would split Sn 5p.", "The remaining notes are on the crystal's structure and ground state.", "In our tests on oxides, the gap in r²SCAN with a U missed measured ones by 0.5 eV on average, and was about as often too wide as too narrow.", "r²SCAN+U can choose the wrong magnetic order, or give one to a crystal that really has none."], "caution": "Some of these results are doubtful; see the notes after them.", "structure": {"cell": {"a": 6.03, "b": 6.221, "c": 8.714}, "sites": [["Mg", "4e", 0, 0.25, 0.6369], ["Co", "4c", 0.25, 0.25, 0.25], ["Sn", "4a", 0, 0, 0], ["O", "8h", 0, 0.0151, 0.2335], ["O", "8i", 0.2327, 0.25, 0.0007]], "relaxed_in": "r²SCAN+U (U = 2.3 eV on Co)", "starting_structure": "a calculated one from the Alexandria database"}, "values": {"filled_shells": {"Co 3d": {"electrons_per_atom": 7.2, "centre_eV": -2.44, "lower_mark_eV": -5.2, "upper_mark_eV": -0.4}, "Sn 5s": {"electrons_per_atom": 0.6, "centre_eV": -7.22, "lower_mark_eV": -7.7, "upper_mark_eV": -5.3}, "Sn 5p": {"electrons_per_atom": 0.9, "centre_eV": -4.91, "lower_mark_eV": -5.9, "upper_mark_eV": -3.1}, "O 2p": {"electrons_per_atom": 5.2, "centre_eV": -3.35, "lower_mark_eV": -5.9, "upper_mark_eV": -1.4}}, "shares_within_0.3_eV_of_the_valence_band_top_percent": {"O 2p": 56, "Co 3d": 41, "the rest": 2}, "shares_within_0.3_eV_of_the_conduction_band_bottom_percent": {"Sn 5s": 23, "O 2p": 13, "Co 3d": 2, "Sn 5p": 1, "the rest": 61}, "shares_of_the_highest_filled_state_percent": {"O 2p": 64, "Co 3d": 34, "the rest": 2}, "shares_of_the_lowest_empty_state_percent": {"Sn 5s": 23, "O 2p": 10, "Co 3d": 2, "the rest": 65}}, "ground_state": {"method": "r²SCAN+U", "program": "our DFT code", "energy_above_hull_meV_per_atom": 6, "magnetic_order": "antiferromagnetic"}, "notes_on_the_results": {"notes": ["The rest of the states lies in shells that aren't named, such as most elements' outer s, or in no orbital, as between the atoms. At the conduction-band bottom it is so large that the named shells are a poor description. Most metals' empty p shells aren't projected on, so their neighbours' counts and shares take in part of that weight.", "The remaining notes are on the crystal's structure and ground state.", "The electrons with a U may settle in several states, and this is the lowest that a search found in this cell."]}, "run_times": {"this_property": ["Our DFT code, r²SCAN+U single point with density of states (28 atoms, 48 k-points, 567-point k-mesh for the density of states, spin-polarised): 76 s on 16 vCPUs (AMD EPYC)."]}}